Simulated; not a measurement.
{"material": "amorphous SiO₂/largely crystalline HfO₂ with an oxide layer of 50% Ag and 50% Sn", "family": "dipole layers between amorphous silica and largely crystalline hafnia", "design": {"dopant": "Ag", "codopant": "Sn", "share": 50}, "added_cations_1e14_per_cm2": {"Ag": 3.63, "Sn": 3.63}, "method": "Learned potentials made this structure. NEP89 quenched the two films, and PET-MAD relaxed them, and then, with every mass set to 25 u, melted the middle of the stack at 5000 K, held it at 3200 K for 4.5 ps, cooled it to 1400 K in 9 ps and then to 100 K, and relaxed it. r²SCAN at 500 eV (PAW, Γ point, dipole correction) then relaxed it for up to 12 steps, towards 0.12 eV/Å. Atoms tagged 0 stayed where the potentials put them, and those tagged 2 moved as one body. The undoped stacks' and crystalline oxides' values were calculated beforehand in the DFT code, with the same PAW files. A threshold shift is the vacuum step of a blank, which is the same stack with a layer of HfO₂, less this stack's.", "check_against_measurements": "This method missed its check: for six elements, differences between mean shifts were 0.32 V off, where 0.25 was allowed and predicting no change gives 0.44. That supports a large change's direction, and not its size. The other quantities are unchecked. No measured shift was compared for Ag. No measured shift was compared for Sn.", "limits": "There is no silicon channel, gate metal or fixed charge, and the layer was put at the interface by hand. The potentials have no explicit long-range electrostatics. PET-MAD's energies favour large dipoles more than r²SCAN's do, so it probably exaggerates differences between layers. The slab's free faces can set its gap. The melt's height is fixed by an assumed volume for each oxide, which the added thickness mostly repeats.", "note": "This is one small glass. Its step scatters from glass to glass by 0.6 to 1.2 V, depending on the layer, so only the mean of many is a prediction. A state's shares are as the DFT code divides it among the atoms, and another division would give other shares.", "zero_of_the_shifts": "The blank only adds HfO₂ to HfO₂, which should shift nothing, yet its vacuum step lies 0.26 ± 0.05 V from that of the stack with no layer, for an unknown cause. So the zero of these shifts is unsure by about that much, and those from the blank were mostly more negative than the measured ones.", "threshold_shift_of_all_cells_V": {"mean": -0.548, "standard_error": 0.089, "cells": 108, "mean_from_the_stack_with_no_layer": -0.274}, "r2SCAN": {"vacuum_step_hafnia_less_silica_eV": -0.906, "slab_gap_eV": 1.857, "highest_filled_state_shares": {"O": 0.43, "Si": 0.02, "Hf": 0.01, "Ag": 0.53, "Sn": 0.0}, "lowest_empty_state_shares": {"O": 0.55, "Si": 0.04, "Hf": 0.03, "Ag": 0.05, "Sn": 0.33}, "threshold_shift_V": 0.11, "largest_force_left_eV_per_angstrom": 0.797, "dopants": {"Ag": {"effective_coordination_number": 3.36, "oxygen_bond_angstrom": 2.301, "share_of_its_oxygens_on_Si": 0.62, "share_of_its_oxygens_on_Hf": 0.31}, "Sn": {"effective_coordination_number": 5.04, "oxygen_bond_angstrom": 2.048, "share_of_its_oxygens_on_Si": 0.53, "share_of_its_oxygens_on_Hf": 0.35}}, "Si_O_Si_bridges": 42, "oxygens_on_one_Si": 12, "O_O_bonds": 0}, "structure_from_the_learned_potentials": {"cell_angstrom": [10.5, 10.5, 29.0], "elements": "O Si O O Si O O O Si O O O Si Si O O Si O O Si Si Si O O O O O O O Si Si O O Si O Si Si O Si O O O O O O O Si O O Si O Si O Si O Si O O O Si O O O Si O O Si Si O O O O O O Hf O O Hf O Hf O Hf O O Hf O O O O O O Hf O O Hf Hf O O Hf O Hf O O O O O O Hf Hf Hf O Hf O Hf Hf O Hf O O O O Hf O O O Hf Hf O O Hf O O O Hf O O Hf O O O Hf O O O O Ag O O Ag O Ag O O Sn Sn Sn Sn O O O O Ag", "tags": "111010011110011110000000011011011100110100001000111110100110100100001011222122221211212122112121111122112111112221121122112212211222121112221221111111111111111111", "positions_angstrom": [[8.806, 0.279, 12.753], [9.38, 9.483, 12.159], [5.853, 6.015, 9.232], [5.727, 4.44, 7.374], [0.663, 8.832, 14.454], [9.86, 3.636, 5.974], [4.069, 10.345, 7.712], [7.411, 7.708, 10.229], [1.994, 1.56, 10.999], [7.049, 3.928, 9.798], [0.531, 7.136, 14.182], [3.89, 1.062, 5.37], [5.192, 7.603, 6.158], [6.029, 0.84, 11.084], [0.722, 4.728, 9.836], [3.111, 5.99, 9.375], [1.478, 6.079, 9.378], [2.062, 2.992, 5.723], [9.553, 6.292, 6.132], [6.739, 4.906, 8.531], [4.602, 10.347, 6.167], [10.162, 10.208, 6.6], [0.714, 2.523, 7.91], [4.682, 3.587, 5.286], [3.867, 2.398, 7.628], [1.856, 0.608, 17.94], [2.413, 0.711, 12.316], [0.279, 1.008, 5.802], [8.862, 2.179, 9.13], [8.464, 8.626, 9.426], [3.622, 2.554, 6.009], [1.065, 7.204, 10.522], [4.94, 1.162, 12.274], [6.074, 8.158, 11.046], [6.201, 0.14, 6.335], [4.479, 6.776, 9.002], [0.698, 5.892, 15.339], [0.566, 1.211, 10.309], [4.22, 1.172, 8.654], [3.076, 1.316, 9.822], [7.399, 4.626, 5.398], [4.439, 8.884, 5.46], [8.222, 4.952, 7.845], [5.248, 6.187, 5.363], [5.565, 1.149, 9.536], [1.017, 6.368, 7.839], [5.783, 4.693, 5.781], [9.318, 7.638, 8.468], [0.501, 9.082, 12.728], [0.401, 4.025, 11.278], [3.928, 9.189, 13.164], [3.792, 0.292, 13.11], [8.79, 7.962, 12.534], [8.778, 4.847, 6.298], [6.309, 9.76, 11.255], [7.301, 9.563, 6.837], [8.658, 9.953, 6.059], [1.678, 3.058, 11.548], [0.428, 5.111, 12.462], [10.303, 7.266, 7.223], [7.261, 1.854, 11.294], [10.142, 0.188, 8.154], [4.367, 7.405, 7.528], [8.126, 2.877, 10.391], [7.586, 9.566, 8.44], [0.325, 8.695, 6.569], [10.347, 1.604, 8.921], [0.586, 2.57, 6.294], [9.371, 3.472, 11.262], [6.732, 8.081, 6.435], [9.4, 9.398, 10.507], [4.716, 8.01, 10.078], [8.758, 9.508, 21.7], [5.258, 6.785, 21.899], [1.759, 8.26, 23.285], [8.845, 6.257, 18.567], [3.5, 1.864, 23.709], [0.005, 0.423, 22.179], [5.251, 4.256, 21.702], [0.005, 5.672, 22.186], [8.459, 3.888, 17.569], [5.26, 8.259, 23.289], [3.329, 2.836, 19.234], [2.067, 9.066, 15.195], [7.006, 0.421, 22.186], [5.829, 8.323, 15.156], [7.004, 1.861, 23.714], [8.606, 0.661, 17.923], [0.008, 9.555, 23.652], [1.756, 6.785, 21.897], [5.099, 7.686, 19.159], [7.42, 2.179, 17.708], [1.755, 1.536, 21.893], [6.893, 0.216, 20.07], [8.752, 3.008, 23.29], [1.594, 9.866, 19.479], [3.593, 5.292, 20.134], [7.311, 2.645, 15.688], [0.296, 6.858, 18.502], [9.933, 9.532, 15.126], [1.752, 3.007, 23.286], [7.011, 9.555, 23.662], [10.478, 0.354, 20.137], [10.282, 8.738, 18.867], [3.508, 7.115, 23.709], [7.223, 3.039, 19.611], [3.571, 10.492, 19.95], [5.267, 3.824, 19.579], [5.343, 9.652, 19.313], [3.523, 6.608, 18.566], [0.004, 1.86, 23.71], [3.506, 5.672, 22.184], [8.757, 6.786, 21.898], [3.596, 1.556, 17.595], [8.132, 4.564, 15.562], [8.755, 1.538, 21.896], [8.714, 9.907, 19.455], [7.32, 8.639, 18.618], [3.51, 9.557, 23.66], [0.009, 7.113, 23.713], [7.133, 6.12, 16.375], [8.853, 4.359, 19.529], [5.263, 9.506, 21.704], [5.256, 1.534, 21.9], [4.511, 10.053, 17.348], [8.759, 8.259, 23.286], [7.005, 5.671, 22.187], [10.452, 3.134, 19.347], [5.472, 2.043, 18.214], [3.505, 0.422, 22.183], [6.996, 4.303, 23.663], [1.762, 9.506, 21.699], [3.772, 7.0, 16.584], [5.252, 3.009, 23.288], [6.832, 5.481, 19.959], [2.127, 7.93, 19.056], [1.678, 3.976, 19.641], [8.746, 4.258, 21.705], [7.01, 7.111, 23.714], [1.752, 4.256, 21.703], [6.882, 6.703, 18.278], [10.498, 4.303, 23.659], [3.501, 4.306, 23.66], [3.539, 3.051, 16.336], [2.108, 5.227, 15.064], [5.376, 2.564, 14.416], [5.115, 5.049, 14.582], [1.888, 5.324, 18.155], [0.08, 0.364, 16.69], [5.814, 7.247, 12.322], [2.828, 8.165, 11.605], [0.155, 5.547, 20.12], [5.047, 5.076, 17.956], [6.257, 6.675, 14.165], [3.797, 4.996, 16.02], [10.446, 6.956, 12.226], [4.048, 9.093, 15.452], [10.049, 4.783, 15.302], [3.978, 0.618, 14.719], [0.452, 6.875, 16.584], [7.754, 5.472, 13.834], [8.355, 0.976, 14.684]]}, "structure_after_r2SCAN": {"cell_angstrom": [10.5, 10.5, 29.0], "elements": "O Si O O Si O O O Si O O O Si Si O O Si O O Si Si Si O O O O O O O Si Si O O Si O Si Si O Si O O O O O O O Si O O Si O Si O Si O Si O O O Si O O O Si O O Si Si O O O O O O Hf O O Hf O Hf O Hf O O Hf O O O O O O Hf O O Hf Hf O O Hf O Hf O O O O O O Hf Hf Hf O Hf O Hf Hf O Hf O O O O Hf O O O Hf Hf O O Hf O O O Hf O O Hf O O O Hf O O O O Ag O O Ag O Ag O O Sn Sn Sn Sn O O O O Ag", "tags": "111010011110011110000000011011011100110100001000111110100110100100001011222122221211212122112121111122112111112221121122112212211222121112221221111111111111111111", "positions_angstrom": [[9.323, 0.648, 12.473], [9.66, 9.684, 12.064], [5.857, 6.022, 9.23], [5.727, 4.44, 7.374], [0.951, 8.943, 14.197], [9.86, 3.636, 5.974], [4.069, 10.345, 7.712], [7.48, 7.756, 10.253], [2.025, 1.583, 10.986], [7.075, 3.962, 9.814], [0.824, 7.244, 13.826], [3.89, 1.062, 5.37], [5.192, 7.603, 6.158], [6.067, 0.928, 11.002], [0.765, 4.682, 9.757], [3.07, 6.097, 9.427], [1.414, 6.122, 9.414], [2.062, 2.992, 5.723], [9.553, 6.292, 6.132], [6.739, 4.906, 8.531], [4.602, 10.347, 6.167], [10.162, 10.208, 6.6], [0.714, 2.523, 7.91], [4.682, 3.587, 5.286], [3.867, 2.398, 7.628], [2.326, 1.008, 17.43], [2.472, 0.821, 12.34], [0.279, 1.008, 5.802], [8.864, 2.185, 9.112], [8.521, 8.667, 9.418], [3.622, 2.554, 6.009], [0.841, 7.147, 10.569], [4.988, 1.355, 12.164], [6.111, 8.252, 10.991], [6.201, 0.14, 6.335], [4.479, 6.776, 9.002], [1.201, 6.062, 14.996], [0.605, 1.227, 10.289], [4.22, 1.172, 8.654], [3.109, 1.253, 9.834], [7.399, 4.626, 5.398], [4.439, 8.884, 5.46], [8.222, 4.952, 7.845], [5.248, 6.187, 5.363], [5.604, 1.233, 9.465], [1.017, 6.368, 7.839], [5.783, 4.693, 5.781], [9.318, 7.638, 8.468], [0.719, 9.265, 12.531], [0.473, 4.044, 11.222], [4.19, 9.393, 13.015], [3.894, 0.475, 13.049], [8.846, 8.345, 12.632], [8.778, 4.847, 6.298], [6.346, 9.858, 11.172], [7.301, 9.563, 6.837], [8.658, 9.953, 6.059], [1.754, 3.09, 11.485], [0.524, 5.114, 12.394], [10.303, 7.266, 7.223], [7.316, 1.897, 11.279], [10.142, 0.188, 8.154], [4.367, 7.405, 7.528], [8.175, 2.919, 10.372], [7.586, 9.566, 8.44], [0.325, 8.695, 6.569], [10.347, 1.604, 8.921], [0.586, 2.57, 6.294], [9.422, 3.516, 11.222], [6.732, 8.081, 6.435], [9.474, 9.464, 10.444], [4.749, 8.031, 10.067], [9.244, 9.923, 21.235], [5.745, 7.2, 21.434], [2.246, 8.674, 22.82], [9.342, 6.706, 18.172], [3.987, 2.278, 23.244], [0.492, 0.838, 21.714], [5.738, 4.67, 21.238], [0.492, 6.086, 21.721], [8.747, 4.38, 17.169], [5.747, 8.673, 22.824], [3.778, 3.247, 18.646], [2.382, 9.16, 14.899], [7.493, 0.836, 21.721], [6.337, 8.835, 14.903], [7.491, 2.276, 23.249], [9.14, 1.092, 17.489], [0.495, 9.969, 23.187], [2.243, 7.199, 21.432], [5.592, 8.071, 18.694], [7.872, 2.544, 17.381], [2.242, 1.95, 21.428], [7.394, 0.658, 19.598], [9.239, 3.422, 22.825], [2.095, 10.291, 18.993], [4.102, 5.676, 19.665], [7.747, 3.003, 15.353], [0.804, 7.274, 18.08], [10.232, 9.587, 14.949], [2.239, 3.422, 22.821], [7.498, 9.969, 23.197], [10.988, 0.785, 19.672], [10.79, 9.154, 18.44], [3.994, 7.53, 23.244], [7.668, 3.464, 19.211], [4.047, 10.922, 19.52], [5.699, 4.21, 19.115], [5.826, 10.042, 18.92], [4.018, 6.987, 18.105], [0.491, 2.275, 23.245], [3.993, 6.087, 21.719], [9.244, 7.2, 21.433], [4.102, 1.861, 17.011], [8.59, 4.877, 15.198], [9.242, 1.953, 21.432], [9.231, 10.333, 19.002], [7.815, 9.048, 18.228], [3.997, 9.972, 23.195], [0.496, 7.527, 23.248], [7.845, 6.667, 15.875], [9.31, 4.818, 19.101], [5.75, 9.92, 21.239], [5.743, 1.949, 21.435], [4.957, 10.352, 17.007], [9.246, 8.673, 22.822], [7.492, 6.085, 21.722], [10.89, 3.584, 18.826], [5.925, 2.37, 17.784], [3.992, 0.836, 21.718], [7.482, 4.718, 23.198], [2.249, 9.921, 21.234], [4.291, 7.359, 16.095], [5.739, 3.424, 22.823], [7.314, 5.922, 19.501], [2.652, 8.352, 18.548], [2.146, 4.357, 19.165], [9.233, 4.672, 21.24], [7.497, 7.526, 23.249], [2.239, 4.671, 21.238], [7.4, 7.15, 17.83], [10.985, 4.718, 23.195], [3.988, 4.721, 23.196], [4.21, 3.381, 15.744], [2.674, 5.532, 14.688], [5.861, 2.665, 14.029], [6.074, 5.417, 14.401], [2.394, 5.717, 17.736], [0.535, 0.755, 16.048], [5.949, 7.371, 12.306], [2.772, 8.292, 11.554], [0.646, 5.952, 19.672], [5.558, 5.467, 17.465], [7.021, 7.24, 13.968], [4.456, 5.33, 15.527], [10.08, 6.81, 12.294], [4.399, 9.231, 15.183], [10.543, 4.939, 15.074], [4.129, 0.812, 14.649], [0.949, 7.106, 16.191], [8.535, 5.951, 13.369], [8.626, 1.565, 14.112]]}, "run_times": ["melt and quench of 2 cells with the learned potential PET-MAD, 64 runs (162 atoms): 2,588 to 4,811 s each on 4 vCPUs (AMD EPYC, Intel Xeon).", "r²SCAN relaxation, 127 runs (162 atoms): 123 to 1,212 s each on 16 vCPUs (AMD EPYC, Intel Xeon).", "HSE06 single point, 3 runs (162 atoms): 427 to 565 s each on 16 vCPUs (AMD EPYC)."]}